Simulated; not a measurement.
{"formula": "Rh5Ir2Zn", "space_group": "I4/mmm", "property": "plasma frequency and Fermi velocity", "method": {"name": "r²SCAN", "program": "The DFT code and BoltzTraP2 26.3.1", "known_error": "In our tests on 28 metals, its plasma frequencies missed the measured ones by 13% in the median and were mostly too high, most of all in the magnets Fe and FeSn, at 1.7 and 2.6 times the measured."}, "notes": ["BoltzTraP2 interpolated the bands from 1066 irreducible k-points. The sums over the Fermi surface are at 300 K, without spin–orbit coupling. The plasma frequency is Drude's, unscreened. All electrons are taken to have one mean free path λ, which isn't calculated. Correlations that make electrons heavier are left out."], "values": {"plasma_frequency_eV": 5.29, "rms_fermi_velocity_1e5_m_per_s": 3.73, "resistivity_times_mean_free_path_1e-16_ohm_m2": 7.18, "lowest_plasma_frequency_eV": 4.61, "highest_plasma_frequency_eV": 5.6, "resistivity_times_mean_free_path_along_best_axis_1e-16_ohm_m2": 6.51, "resistivity_times_mean_free_path_along_worst_axis_1e-16_ohm_m2": 9.05}, "structure": {"cell": {"a": 3.814, "c": 15.227}, "sites": [["Rh", "2a", 0, 0, 0], ["Rh", "8g", 0, 0.5, 0.1267], ["Ir", "4e", 0, 0, 0.2512], ["Zn", "2b", 0, 0, 0.5]], "relaxed_in": "r²SCAN", "starting_structure": "a calculated one from the Alexandria database"}, "ground_state": {"method": "r²SCAN", "program": "dft", "energy_above_hull_meV_per_atom": 46, "magnetic_order": "none"}, "notes_on_the_results": {"notes": ["The plasma frequency is 5.60 eV in the ab plane and 4.61 along c, with a root mean square of 5.29. On their own k-mesh, these sums have 1.06 states per eV and atom at the Fermi level.", "The resistivity times λ is 6.51 × 10⁻¹⁶ Ω m² in the ab plane and 9.05 along c, with a harmonic mean of 7.18."]}, "run_times": {"this_property": ["r²SCAN single point with band energies, 2 runs (8 atoms, 400 k-points): 11 s (bands at 72 k-points) and 16 s (bands at 161 k-points) on 4 vCPUs (AMD EPYC).", "r²SCAN single point with band energies, 5 runs (8 atoms, 400 k-points): from 10 s (bands at 320 k-points) to 18 s (bands at 1,066 k-points) on 16 vCPUs (AMD EPYC), summing to 63 s.", "BoltzTraP2, band interpolation and Boltzmann transport, 4 runs (8 atoms): from 6 s (10 bands, 72 irreducible k-points) to 14 s (11 bands, 1,066 irreducible k-points) on 4 vCPUs (AMD EPYC), summing to 36 s.", "Together these used 21 vCPU-minutes."]}}